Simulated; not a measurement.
{"material": "amorphous Hf₆₈Ta₃₂ oxide", "family": "amorphous high-κ oxides", "design": {"base": "Hf", "second": "Ta", "second_percent": 32, "third": null, "third_percent": 0, "fourth": null, "fourth_percent": 0, "nitrogen": 0}, "nominal_atomic_percent": {"Hf": 21.52, "O": 68.35, "Ta": 10.13}, "method": "One cell of this glass, which learned potentials quenched from the melt and DFT then relaxed. One cell's values scatter about the glass's. Springs kept the hot anions from pairing. So fast a quench leaves more disorder than a real glass has, and the composition may really crystallise or unmix. VASP then calculated the cells in r²SCAN+rVV10 at one k-point, without spin. A cell counts as relaxed if no force is over 0.15 eV/Å. A learned potential proposes how the ions follow a strain or a field, and directions in which it slides are pinned. That can leave one cell's modulus a fifth too high. The moduli are Voigt's averages, an upper bound. Neighbours are counted within 1.32 times the cation's usual distance to its three nearest anions, and their means are over the cations. The mean bond length averages each kind of bond's median. The formation energy is from the elements' crystals and molecules, whose runs had their own cutoff and k-meshes, with no correction. The electrons' responses are plain r²SCAN's. The spectrum is of independent electrons on a finer mesh, with the empty bands raised by HSE06's shift. Tauc's line is fitted where α is 30,000 to 200,000 per cm, and no gap is given where it ends well below the cells' lowest transitions. The index is at 633 nm, from ε∞ in a finite field, with that spectrum's dispersion.", "check_against_measurements": {"summary": "Against measurements on dense films and bulk glasses of oxides and oxynitrides, this method's mean error, and its root-mean-square error in a change, were: density 1% low and 5% (45 cases); Young's modulus 18% low and 21% (29 cases); index 1% high and 3% (34 cases); dielectric constant κ 3% low and 37% (76 cases); Tauc gap 13% low and 23% (31 cases, and 1 with no value). Over amorphous materials of all sorts, they were 1% high and 2% for 50 bond lengths, and 1% high and 13% for 53 coordination numbers. No formation energy or thermal conductivity was compared.", "properties": {"density": {"bar": "met", "least_change_taken_as_resolved": "12%"}, "Young's modulus": {"bar": "missed, with an error in a change of 21% (23% among films), against a bar of 11% and 64% for predicting no change", "least_change_taken_as_resolved": "26%"}, "refractive index": {"bar": "missed, with an error in a change of 4.1% among films, against a bar of 3.5% and 19% for predicting no change", "least_change_taken_as_resolved": "7%"}, "dielectric constant κ": {"bar": "missed, with an error in a change of 37% (45% among films), against a bar of 15% and 90% for predicting no change", "least_change_taken_as_resolved": "57%"}, "Tauc gap": {"bar": "missed, with an error in a change of 23%, against a bar of 9% and 39% for predicting no change", "least_change_taken_as_resolved": "26%"}, "mean bond length": {"bar": "missed, with an error in a change of 2.7% among films, against a bar of 2% and 22% for predicting no change", "least_change_taken_as_resolved": "4%"}, "mean coordination number": {"bar": "missed, with an error in a change of 13% (15% among films), against a bar of 10% and 69% for predicting no change", "least_change_taken_as_resolved": "17%"}}}, "atoms_in_the_cell": {"Hf": 21, "O": 67, "Ta": 10}, "density_g_per_cm3": 8.936, "youngs_modulus_gpa": 121.587, "mean_coordination": 6.355, "mean_bond_length_angstrom": 2.089, "formation_energy_ev_per_atom": -3.484, "bulk_modulus_gpa": 105.295, "shear_modulus_gpa": 46.494, "failures": [], "structure_from_the_learned_potential": {"cubic_cell_side_angstrom": 10.771, "positions_angstrom": {"Hf": [[9.337, 5.661, 5.608], [4.61, 10.411, 2.646], [0.806, 0.45, 8.071], [10.229, 1.293, 5.102], [10.237, 9.93, 2.638], [6.756, 4.775, 3.639], [1.513, 1.942, 2.233], [8.288, 1.608, 7.564], [9.81, 1.296, 0.113], [6.451, 3.374, 0.122], [6.976, 4.954, 7.676], [6.814, 0.07, 0.119], [1.229, 7.223, 7.841], [10.702, 3.812, 7.964], [3.506, 1.877, 10.394], [3.735, 7.119, 4.435], [9.656, 8.877, 6.397], [6.97, 9.183, 8.044], [3.093, 4.197, 7.608], [6.787, 8.462, 4.505], [6.528, 6.88, 10.434]], "O": [[7.009, 6.811, 3.16], [7.606, 9.482, 6.199], [1.364, 0.697, 6.064], [0.792, 9.249, 7.384], [6.368, 2.768, 3.982], [7.288, 4.916, 5.652], [0.127, 7.508, 9.556], [4.894, 5.291, 7.79], [5.483, 1.528, 10.429], [7.907, 1.932, 0.189], [1.802, 6.107, 3.991], [7.071, 4.086, 1.799], [8.009, 1.266, 5.559], [10.251, 4.435, 9.894], [3.401, 0.206, 4.151], [8.361, 8.877, 3.03], [10.632, 5.869, 1.659], [4.897, 8.552, 3.455], [2.215, 8.414, 0.517], [1.806, 2.882, 0.197], [9.028, 5.17, 7.569], [1.541, 9.059, 3.022], [8.891, 5.266, 3.594], [9.965, 1.943, 8.928], [4.822, 9.791, 0.559], [0.442, 4.69, 5.963], [5.05, 9.167, 7.615], [5.274, 6.094, 0.987], [9.718, 2.759, 6.486], [4.716, 7.604, 9.744], [8.806, 10.35, 0.738], [2.424, 3.811, 2.714], [2.881, 8.182, 8.48], [1.51, 2.547, 7.918], [6.953, 5.01, 9.818], [3.02, 6.434, 6.66], [10.513, 8.425, 1.204], [6.104, 10.489, 4.319], [3.955, 3.03, 8.877], [9.064, 0.946, 3.271], [10.658, 7.103, 6.386], [2.749, 8.587, 5.379], [1.51, 5.196, 8.399], [10.404, 9.853, 4.785], [10.501, 10.314, 9.67], [7.051, 3.035, 8.089], [10.497, 7.499, 3.447], [3.225, 7.057, 2.398], [9.804, 0.216, 7.009], [2.702, 0.087, 9.51], [5.371, 7.329, 5.721], [8.391, 7.091, 0.624], [0.839, 0.596, 3.573], [10.465, 2.939, 1.439], [0.438, 0.462, 1.25], [8.45, 7.429, 5.341], [6.601, 7.072, 8.205], [2.163, 5.609, 0.766], [8.938, 8.523, 8.328], [3.265, 1.041, 1.64], [7.185, 8.887, 10.166], [6.344, 0.595, 2.065], [7.354, 0.262, 8.791], [0.495, 2.868, 4.083], [4.438, 3.621, 0.778], [4.682, 5.269, 3.557], [3.063, 3.717, 5.645]], "Ta": [[1.683, 4.282, 4.558], [1.293, 7.31, 2.135], [0.545, 4.409, 0.567], [9.59, 8.684, 10.185], [8.898, 6.976, 2.524], [3.415, 9.091, 10.16], [7.214, 1.165, 3.826], [4.538, 7.303, 7.626], [3.845, 5.183, 1.753], [1.898, 10.115, 4.778]]}}, "structure_relaxed_by_dft": {"cubic_cell_side_angstrom": 10.72, "positions_angstrom": {"Hf": [[9.296, 5.629, 5.575], [4.559, 10.374, 2.65], [0.837, 0.478, 8.022], [10.167, 1.304, 5.077], [10.18, 9.887, 2.629], [6.728, 4.727, 3.604], [1.506, 1.917, 2.24], [8.248, 1.606, 7.54], [9.781, 1.305, 0.112], [6.42, 3.339, 0.059], [6.952, 4.936, 7.647], [6.785, 0.061, 0.129], [1.227, 7.165, 7.779], [10.633, 3.818, 7.953], [3.482, 1.865, 10.324], [3.737, 7.071, 4.389], [9.599, 8.843, 6.364], [6.924, 9.151, 8.003], [3.069, 4.164, 7.565], [6.754, 8.438, 4.476], [6.501, 6.851, 10.388]], "O": [[6.972, 6.77, 3.157], [7.558, 9.46, 6.159], [1.338, 0.764, 6.03], [0.839, 9.233, 7.248], [6.267, 2.754, 3.974], [7.264, 4.862, 5.624], [0.147, 7.487, 9.488], [4.88, 5.264, 7.745], [5.455, 1.489, 10.36], [7.879, 1.915, 0.185], [1.78, 6.1, 3.951], [7.035, 4.039, 1.765], [7.964, 1.301, 5.539], [10.151, 4.41, 9.879], [3.357, 0.171, 4.176], [8.29, 8.852, 3.01], [10.59, 5.85, 1.678], [4.884, 8.505, 3.419], [2.212, 8.377, 0.523], [1.767, 2.828, 0.183], [9.001, 5.174, 7.549], [1.558, 8.99, 3.042], [8.858, 5.221, 3.572], [9.921, 1.959, 8.873], [4.8, 9.728, 0.561], [0.473, 4.682, 5.955], [4.991, 9.158, 7.645], [5.277, 6.054, 0.991], [9.67, 2.782, 6.45], [4.669, 7.518, 9.695], [8.786, 10.285, 0.734], [2.399, 3.81, 2.673], [2.852, 8.127, 8.426], [1.527, 2.551, 7.899], [6.95, 5.01, 9.77], [2.987, 6.348, 6.628], [10.478, 8.388, 1.199], [6.045, 10.455, 4.322], [3.983, 3.048, 8.846], [9.013, 0.946, 3.245], [10.604, 7.077, 6.335], [2.766, 8.51, 5.372], [1.494, 5.169, 8.396], [10.339, 9.818, 4.758], [10.464, 10.286, 9.606], [7.027, 3.03, 8.152], [10.423, 7.5, 3.447], [3.236, 7.007, 2.364], [9.754, 0.223, 6.982], [2.678, 0.083, 9.421], [5.347, 7.313, 5.707], [8.37, 7.072, 0.609], [0.843, 0.567, 3.567], [10.407, 2.913, 1.454], [0.451, 0.443, 1.248], [8.393, 7.389, 5.324], [6.574, 7.048, 8.163], [2.162, 5.571, 0.722], [8.897, 8.499, 8.286], [3.263, 1.037, 1.635], [7.137, 8.848, 10.118], [6.306, 0.587, 2.059], [7.332, 0.263, 8.756], [0.511, 2.846, 4.06], [4.417, 3.572, 0.756], [4.663, 5.23, 3.543], [3.073, 3.674, 5.601]], "Ta": [[1.687, 4.266, 4.537], [1.3, 7.282, 2.124], [0.539, 4.389, 0.577], [9.552, 8.659, 10.135], [8.852, 6.945, 2.508], [3.41, 9.039, 10.091], [7.157, 1.171, 3.811], [4.51, 7.261, 7.579], [3.83, 5.136, 1.729], [1.847, 10.032, 4.831]]}}, "run_times": ["melt and quench on the learned potential PET-MAD-S 1.6 (with VASP's single points, to correct its pressure), 6 runs (98 to 101 atoms): 4,919 to 7,669 s each on 4 vCPUs (AMD EPYC).", "r²SCAN+rVV10 relaxation in VASP, 6 runs (98 to 101 atoms): 332 to 3,121 s each on 16 vCPUs (AMD EPYC).", "r²SCAN response to a field in VASP, 4 runs (98 to 101 atoms): 885 to 1,856 s each on 16 vCPUs (AMD EPYC, Intel Xeon).", "r²SCAN+rVV10 force constants in VASP, 4 runs (98 to 101 atoms): 463 to 893 s each on 16 vCPUs (AMD EPYC, Intel Xeon).", "r²SCAN+rVV10 elastic constants in VASP, 6 runs (98 to 101 atoms): 761 to 1,374 s each on 16 vCPUs (AMD EPYC, Intel Xeon).", "HSE06 levels in VASP, 4 runs (98 to 101 atoms): 198 to 486 s each on 16 vCPUs (AMD EPYC).", "r²SCAN optical spectrum in VASP, 4 runs (98 to 101 atoms): 645 to 1,110 s each on 16 vCPUs (AMD EPYC, Intel Xeon)."]}